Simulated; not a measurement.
{"film": "amorphous In–Ga–Zn oxide (In:Ga:Zn = 2:1:1)", "defect": "an added O₂ molecule", "series": "O₂ molecules in amorphous In–Ga–Zn oxide (In:Ga:Zn = 2:1:1), from site to site", "method": "Plane-wave PAW DFT in our DFT code, at the one k-point (¼, ¼, ¼) and at the film's own fixed lattice. r²SCAN found the structures, with the middle of a smooth cutoff at 330 eV in the searches and then at 540 eV. HSE06, DD-PBE0 and HISS are single points at those structures, at 510 eV. DD-PBE0 has 1/ε∞ = 0.267 of exact exchange, by the film's calculated ε∞, and HISS is a double range-separated hybrid. An even number of electrons was relaxed without spin, and then tested for a lower magnetic state in r²SCAN, but not in the hybrids. \"HSE06, relaxed\" is no single point, but has each structure converged again in HSE06. At each charge DFT relaxed starting structures about the site. Where a first round of those gave a form of the wanted sort, with an even number of electrons, a learned potential proposed more. The lowest form of that sort was taken, which needn't be the lowest in the cell. Where hops were searched, it then settled, step by step, into any lower minimum that it reaches with its charge kept, either over less than 0.2 eV or, if that minimum is no hop away, by a way no higher than its lowest hop. The film wasn't annealed about it. The two added O stay bonded: as a molecule at 0, a superoxide at −1 and a peroxide at −2. Unlike other even forms, the molecule was relaxed with spin, as a triplet, and has to keep at least 1.4 of its spin of 2 on its own atoms. Two separate added O may lie lower, and so may the charge −4, as two oxide ions. The first starts lay within about 3.5 Å of the chosen O, and were followed wherever they relaxed to. No dispersion correction was added, which would lower a molecule's energy in the film. Its turning and rattling are treated as harmonic vibrations, which is crude in a wide void. A formation energy has the Fermi level at the same method's conduction edge, counts O from ½O₂ at rest, and has Kumagai and Oba's correction for a charge's images. A level (q/q′) is the Fermi level at which those charges' lowest forms tie. Unless they say otherwise, levels are counted from the same method's conduction edge in the perfect cell, with its atoms at rest, so a positive one is in the band. The valence edge is that cell's highest filled level, and a level under it means that the holes would rather be in the band. Two charges' forms may lie at different places, and what is calculated from both then includes the energy of that move. The edges are from a 2×2×2 mesh through Γ. Electrons that spread over more than a quarter of the atoms are the band's, and give no value. Atoms' charges and spins, lengths and harmonic wavenumbers are r²SCAN's, the last with all but the defect's own atoms held. A free energy adds the ideal gases, those atoms' modes and an O₂'s spin states, less the chosen O's three modes for each O of the film that those atoms include or replace, and no other change in the film's vibrations or edges. To see whether the glass itself had relaxed, each of r²SCAN's forms was undone and relaxed, which can miss a gain. A form one hop away wasn't, and may include one. It's the end of a hop that was recorded, and others may end lower. In, Ga and Zn count as bonded to O, F or N within 2.65, 2.35 and 2.5 Å, and to Cl within 0.35 more. Two anions are bonded within 2.1 Å, or 2.3 with Cl. A metal's count of O leaves out an added O₂. Its bond to O is broken or made if it passes that length by 0.15 Å on both sides. Coordinates are in Å from the middle of the defect's anions, or from the O that has most of a lone hole, as are a form's distances to the chosen site and to other forms. The film's change leaves out any atom that is added or taken out, with its bonds.", "film's_making": "The film is modelled by 8 cubic, periodic and stoichiometric cells of 171 atoms, with no surface and no hydrogen of their own. A learned potential cooled each from a melt, at 10 K/ps from 1,900 to 700 K, at no pressure. r²SCAN relaxed the cells to zero pressure, though a cube keeps a shear stress of about 1 GPa, and aged them: it put a vacancy (neutral, and +2) or a proton at each O, or a hydride beside each metal atom, relaxed, undid that and relaxed again, and kept any form that was over 0.04 eV lower with no O–O or metal–metal bond. A wider search can still find lower ones. A sputtered or ALD film isn't made so, and its structure may differ.", "known_errors": "At 30 sites of ten such defects in three compositions, r²SCAN's search was repeated with up to twice the starts and other random shakes. Of their 55 forms, 51 kept their energy within 0.05 eV. The other four differed by 0.3 to 0.5 eV (20 to 35% of r²SCAN's mean gap), two each way, so a search can miss a lower form. In cells four times as large, relaxed again in r²SCAN at the lower cutoff and with no new search, 55 formation energies moved by 0.13 eV, and 39 levels by 0.12 (root mean squares; both about 9% of that gap). Those of charged added O, of two holes and of two trapped electrons moved by up to 0.5. At the same structures, 16 r²SCAN levels differed in VASP by 0.04 eV, and 47 formation energies by 0.08 (root mean squares; 3 and 6% of that gap). From each method's conduction edge, 27 two-electron levels of added O, and of N, F or Cl in an O's place, lay on average 0.60 eV higher in r²SCAN than in the RPA with G₀W₀'s edge, and 0.42 higher in HSE06 (20 and 14% of G₀W₀'s gap). DD-PBE0's and HISS's differed from the RPA's by 2 and 4% of it (root mean squares).", "lab_check": "No energy or level of this defect in an amorphous film was compared with a measurement, so those and their trends with composition are unchecked. We found no sound measured energy of a peroxide of In, Ga or Zn. In crystals, the enthalpies of making Li₂O₂, SrO₂ and BaO₂ from their metals' oxides and O₂ were compared with measured ones, at 298 K and with r²SCAN's harmonic modes. HSE06's were too high by 0.29 eV for each added O (a root mean square; 49% of their size), which misses our bar of 0.2 eV, DD-PBE0's by 49%, HISS's by 41% and r²SCAN's by 27%. HSE06's changes between metals were off by 17% of the measured changes, within our bar of 50%. HSE06's gap of amorphous InGaZnO₄ is 21% under measured ones, and DD-PBE0's and HISS's are 8 to 9% over.", "cell": {"atoms": "In36 Ga18 Zn18 O99", "side_Å": 13.0, "film's_density_g/cm³": 6.1}, "site": "cell 4, site 163, an O that was chosen beside its cell's widest void", "cell's_gap_eV": {"r²SCAN": 1.24, "HSE06": 2.34, "DD-PBE0": 3.2, "HISS": 3.27, "HSE06, relaxed": 2.38}, "calculated_static_permittivity_in_the_correction": 13.8, "charges": [{"charge": "0", "starting_structures": "28, of which 5 shared their charge with a band, or had another spin on the molecule", "it_is": "a triplet O₂ molecule", "bonds": ["O–O at 1.219 Å"], "its_anions": [{"atom": "O", "its_metals_(and_how_many_O_each_has)": "In at 2.43 Å (5 O)", "Bader_charge_e": -0.15, "spin": 0.78}, {"atom": "O", "its_metals_(and_how_many_O_each_has)": "none", "Bader_charge_e": -0.01, "spin": 0.95}], "from_the_chosen_site_Å": 2.5, "film's_change": {"furthest_move": "In by 0.48 Å", "bonds_broken": "1 In–O", "bonds_made": "1 In–O"}, "atoms_within_3.5_Å_xyz": "O -0.50 -0.29 -0.18; O 0.50 0.29 0.18; O -0.45 2.52 0.16; O -0.35 -0.05 2.63; In -2.00 1.46 -0.97; O 1.66 -1.90 -0.87; Ga 0.55 -1.69 -2.32; In 2.87 -0.13 -1.08; In 1.60 -0.80 2.55; O 2.91 0.16 1.15; O -0.98 -0.75 -2.91; O 1.56 -0.11 -2.83; O -3.10 -0.26 -1.17; O 0.32 -2.83 2.00", "its_own_atoms'_wavenumbers_cm⁻¹": [1458, 269, 229, 174, 136, 94], "formation_energy_eV": {"r²SCAN": 0.8, "HSE06": 1.18, "DD-PBE0": 1.15, "HISS": 0.96, "HSE06, relaxed": 1.17}, "to_add_for_a_free_energy_eV": {"against": "0.2 bar of O₂", "100 °C": 0.65, "250 °C": 0.88}}, {"charge": "−1", "starting_structures": "14", "it_is": "a superoxide ion", "bonds": ["O–O at 1.321 Å"], "its_anions": [{"atom": "O", "its_metals_(and_how_many_O_each_has)": "In at 2.22 Å (6 O)", "Bader_charge_e": -0.31, "spin": 0.52}, {"atom": "O", "its_metals_(and_how_many_O_each_has)": "In at 2.18 Å (4 O), Ga at 2.28 Å (5 O)", "Bader_charge_e": -0.45, "spin": 0.38}], "from_the_chosen_site_Å": 3.07, "film's_change": {"furthest_move": "O by 0.65 Å", "move_over_0.5_Å": "1 O", "bonds_broken": "1 In–O", "bonds_made": "1 Zn–O"}, "its_own_atoms'_wavenumbers_cm⁻¹": [1170, 494, 398, 226, 200, 127], "highest_filled_Kohn–Sham_level,_where_it's_over_the_valence_edge_and_lies_at_the_defect,_from_the_conduction_edge_eV": {"r²SCAN": -0.87, "HSE06": -2.01, "DD-PBE0": -2.88, "HISS": -3.02, "HSE06, relaxed": -1.91}, "formation_energy_eV": {"r²SCAN": 0.19, "HSE06": 0.34, "DD-PBE0": -0.07, "HISS": -0.38, "HSE06, relaxed": 0.3}, "of_which_the_images'_correction_in_r²SCAN_eV": 0.08, "to_add_for_a_free_energy_eV": {"against": "0.2 bar of O₂", "100 °C": 0.72}}, {"charge": "−2", "starting_structures": "40", "it_is": "a peroxide ion", "bonds": ["O–O at 1.461 Å"], "its_anions": [{"atom": "O", "its_metals_(and_how_many_O_each_has)": "In at 2.16 Å (5 O), In at 2.25 Å (6 O)", "Bader_charge_e": -0.66}, {"atom": "O", "its_metals_(and_how_many_O_each_has)": "Ga at 2.06 Å (5 O), In at 2.10 Å (4 O)", "Bader_charge_e": -0.72}], "from_the_chosen_site_Å": 2.8, "film's_change": {"furthest_move": "O by 0.76 Å", "move_over_0.5_Å": "2 O", "bonds_broken": "1 In–O", "bonds_made": "1 Zn–O"}, "atoms_within_3.5_Å_xyz": "O 0.59 0.28 0.33; O -0.59 -0.28 -0.33; In -1.88 1.38 -0.42; Ga 0.02 -1.35 -1.98; In 2.38 0.09 -0.87; O 1.54 -1.86 -1.10; In 1.03 -0.35 2.44; O -0.97 0.32 2.71; O 1.02 0.20 -2.72; O -0.62 2.86 0.55; O 2.72 0.51 1.42; O -0.16 -2.50 2.15; O -1.47 -0.63 -2.91; O -1.31 -2.74 -1.46", "its_own_atoms'_wavenumbers_cm⁻¹": [904, 540, 471, 332, 302, 235], "highest_filled_Kohn–Sham_level,_where_it's_over_the_valence_edge_and_lies_at_the_defect,_from_the_conduction_edge_eV": {"r²SCAN": -0.46, "HSE06": -1.56, "DD-PBE0": -2.42, "HISS": -2.55, "HSE06, relaxed": -1.51}, "formation_energy_eV": {"r²SCAN": 0.02, "HSE06": 0.08, "DD-PBE0": -0.68, "HISS": -0.97, "HSE06, relaxed": -0.02}, "of_which_the_images'_correction_in_r²SCAN_eV": 0.37, "to_add_for_a_free_energy_eV": {"against": "0.2 bar of O₂", "100 °C": 0.78}}], "between_the_charges'_forms_in_r²SCAN_Å": {"0 and −1": 0.7, "0 and −2": 0.6, "−1 and −2": 0.5}, "levels_from_the_conduction_edge_eV": {"(0/−2)": {"r²SCAN": -0.39, "HSE06": -0.55, "DD-PBE0": -0.91, "HISS": -0.97, "HSE06, relaxed": -0.59}, "(0/−1)": {"r²SCAN": -0.61, "HSE06": -0.84, "DD-PBE0": -1.21, "HISS": -1.34, "HSE06, relaxed": -0.87}, "(−1/−2)": {"r²SCAN": -0.17, "HSE06": -0.26, "DD-PBE0": -0.61, "HISS": -0.6, "HSE06, relaxed": -0.32}}, "correlation_energy_U,_the_second_electron's_level_less_the_first's_eV": {"r²SCAN": 0.44, "HSE06": 0.58, "DD-PBE0": 0.61, "HISS": 0.74, "HSE06, relaxed": 0.55}, "stablest_of_these_charges_at_the_conduction_edge,_before_any_hop": {"r²SCAN": "−2", "HSE06": "−2", "DD-PBE0": "−2", "HISS": "−2", "HSE06, relaxed": "−2"}, "those_methods_agree_on_it": true, "note_on_the_runs": "A run of rough relaxations has up to four, with the time of all and the steps of the longest.", "run_times": ["rough r²SCAN relaxations of a search, in our DFT code, 8 runs (171 to 173 atoms): 51 to 3,280 s each on 8 vCPUs (AMD EPYC, Intel Xeon).", "rough r²SCAN relaxations of a search, in our DFT code, 27 runs (171 to 173 atoms): 130 to 1,542 s each on 4 vCPUs (AMD EPYC, Intel Xeon).", "relaxations with a learned potential, and not DFT, 2 runs (173 atoms): 5 to 11 s each on one shared H100.", "r²SCAN relaxation and single point, in our DFT code (173 atoms): 413 s on 16 vCPUs (AMD EPYC).", "single points in HSE06, DD-PBE0, HISS, with the search for lower states, in our DFT code, 3 runs (173 atoms): 50 to 237 s each on one H100.", "HSE06 relaxation and single point, in our DFT code, 3 runs (173 atoms): 24 to 70 s each on one H100.", "r²SCAN force constants by finite differences, in our DFT code, 4 runs (171 to 173 atoms): 415 to 1,251 s each on 8 vCPUs (AMD EPYC, Intel Xeon).", "r²SCAN relaxation and single point, in our DFT code, 2 runs (173 atoms): 484 to 729 s each on 8 vCPUs (Intel Xeon).", "the molecule O₂ in each method, in our DFT code (2 atoms): 291 s on 8 vCPUs (AMD EPYC).", "r²SCAN relaxation and single point, in our DFT code (171 atoms): 14 s on one H200.", "single points in HSE06, DD-PBE0, HISS, with the search for lower states, in our DFT code (171 atoms): 39 s on one H200.", "HSE06 relaxation and single point, in our DFT code (171 atoms): 27 s on one H200.", "single points in r²SCAN, HSE06, DD-PBE0, HISS, with the search for lower states, in our DFT code (171 atoms): 123 s on one H200.", "single points in HSE06, with the search for lower states, in our DFT code (171 atoms): 37 s on one H200."]}